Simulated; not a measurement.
{"formula": "Na3RhCl6", "space_group": "P-31c", "property": "large polarons", "method": {"name": "r²SCAN, by Fröhlich's model and Feynman's solution of it, from the band masses, the Born charges and the vibrations at Γ", "program": "dft", "known_error": "In our tests on six simple semiconductors and halides, the electrons' coupling lay within 20% of the value that follows from measurements in five (listed by Devreese, arXiv:cond-mat/0004497) and was half of it in CuCl (whose measured phonon we took from memory), and holes, edges of d or f bands and compounds of Pb, Bi or Po weren't tested."}, "notes": ["Masses are in electron masses, at the polar phonons' energy from each band edge, and α is the Fröhlich coupling. The model leaves out short-range forces, which can trap a carrier whatever its α.", "Here k is in the reciprocal vectors of the cell that is given.", "The remaining notes are on the crystal's structure and ground state.", "In our tests on compounds of Rh, Ir, Pd, Pt or Au with oxygen or a halogen, the gap in r²SCAN was typically 30 to 50% narrower than HSE06's, which may itself be too wide."], "caution": "Some of these results are doubtful; see the notes after them.", "values": {"electron_frohlich_coupling": 7.53, "electron_polaron_binding_meV": null, "electron_polaron_mass_m_e": null, "hole_frohlich_coupling": 9.95, "hole_polaron_binding_meV": null, "hole_polaron_mass_m_e": null, "mean_longitudinal_polar_phonon_meV": 25}, "structure": {"cell": {"a": 6.807, "c": 11.957}, "sites": [["Na", "2a", 0, 0, 0.25], ["Na", "4f", "1/3", "2/3", 0.5414], ["Rh", "2c", "1/3", "2/3", 0.25], ["Cl", "12i", 0.0573, 0.3801, 0.1343]], "relaxed_in": "r²SCAN", "starting_structure": "a calculated one from the Open Quantum Materials Database"}, "ground_state": {"method": "r²SCAN", "program": "dft", "energy_above_hull_meV_per_atom": 11, "magnetic_order": "none"}, "notes_on_the_results": {"notes": ["ε∞ is 2.98 and ε₀ is 5.34, and 1/ε∞ − 1/ε₀, as a mean over directions, is 0.148. The longitudinal polar modes that screen most lie between 9 and 40 meV. One mean stands for them only roughly.", "Electrons, at a point near k = (0.67, −0.33, 0.33): the conductivity mass is 3.9, and α uses ⟨√m⟩² = 4.5. Summed over the polar modes, α is 7.53, and with a mean phonon of 25 meV the length √(ħ/2mω) is 5.8 Å. The polaron is bound by 222 meV, and its mass is 120. With the band's anisotropy, the coupling adds to the polaron's mass, to first order, as α = 9.29 would in a round band. By direction and band, the masses run from about 1.8 to 7.8 or more, so one mass stands for them only roughly. The polaron's binding and mass count as no value, since so strongly coupled a carrier may well trap itself and hop, which a large polaron's model doesn't describe.", "Holes, at a point near k = (0.53, −0.07, 0.28): the conductivity mass is 5.6, and α uses ⟨√m⟩² = 7.6. Summed over the polar modes, α is 9.95, and with a mean phonon of 24 meV the length √(ħ/2mω) is 4.5 Å. The polaron is bound by 328 meV, and its mass is 700. By direction and band, the masses run from about 4.2 to 29 or more, so one mass stands for them only roughly. The polaron's binding and mass count as no value, since so strongly coupled a carrier may well trap itself and hop, which a large polaron's model doesn't describe.", "Each band within 0.12 eV of an edge is calculated out to 0.4 Å⁻¹ from it, and interpolated smoothly between the calculated directions. The conductivity mass is from the carriers' mean squared speed in those bands, by Boltzmann's weights. Their kT is set to two fifths of the phonons' energy, so that a parabolic band's current would be carried at that energy.", "For the coupling and the range of masses, a band is taken as a parabola in each direction, which understates α and the polaron's mass where it flattens further out. Where it doesn't reach the phonons' energy, the parabola is fitted where it comes nearest to that, and is rough. In the coupling, a split-off band counts by its Boltzmann factor at 300 K, or is left out if it's over 0.04 eV away and flat in some direction. A polaron's mass is the conductivity mass times the factor that Feynman's whole solution gives for the ellipsoid that best fits its band."]}, "run_times": {"this_property": ["r²SCAN DFPT Γ-point phonons, permittivity and Born charges with their ground state (20 atoms, 48 k-points, further k-points of its own for the field's response): 1.9 min on 16 vCPUs (Intel Xeon).", "r²SCAN single point with band energies, 2 runs (20 atoms, 32 k-points): 12 s (bands at 70 k-points) and 27 s (bands at 197 k-points) on 16 vCPUs (Intel Xeon).", "r²SCAN single point with band energies (20 atoms, 32 k-points, bands at 1 k-point): 16 s on 4 vCPUs (Intel Xeon).", "Together these used 42 vCPU-minutes."]}}